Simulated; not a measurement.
{"material": "Pt on GaP(001)", "family": "semiconductors under one contact", "design": {"semiconductor": "GaP", "face": "(001)", "contact": "Pt"}, "name": "Pt on GaP(001)", "semiconductor": "GaP", "semiconductor_face": "(001)", "contact": "Pt", "contact_structure": "fcc", "contact_space_group": "Fm-3m", "spin": "none, so any magnetic order is left out", "terminating_element": null, "segregated_element": null, "method": "Periodic cells of alternating semiconductor and contact, each with two interfaces and its own orientation of the contact, which takes the strain. The learned potential PET-MAD chose each cell's endings and arrangement. Our DFT code then relaxed all but the semiconductor's middle in r²SCAN (PAW, 480 eV). A barrier joins r²SCAN's Fermi level to the bulk's HSE06 band edges through the electrostatic potential in that middle, with spin–orbit coupling in the valence edge. It and the interface energy are means of the cell's two interfaces. The interface energy is against the bulk semiconductor and the strained contact, whose strain energy is the learned potential's, at the chemical potentials given, which are in the middle of any range that is left free, and against the pure element for any added atoms. That with no reservoir has each cell at the potentials that favour it least, of those that the two crystals allow. A relaxation has settled once its forces are under 0.12 eV/Å and the next step promises under 0.03 eV, or once they are under 0.35 eV/Å and two steps have gained under 0.03 eV.", "check_against_measurements": {"summary": "The calculated electron barriers were compared with 84 published values, for cleanly laid metals and a few silicides on 16 semiconductors, and their difference between two semiconductors under one contact was 0.42 eV off (root mean square), or 0.38 eV without two partly finished cases. Diamond, SiC, GaN and ZnO were then set aside, as their barriers had been 0.6 to 1.2 eV off in separate checks of changing the contact, and on the other eleven it was 0.30 eV off, against 0.58 eV for predicting none, with barriers that were 0.16 eV too low on average, and nearly 0.4 eV on ZnS, ZnTe and CdTe. The difference between two contacts on one III–V crystal was worse than predicting none, and so was that between two nitrides or other such compounds on Si or Ge. On Ge, counting a later comparison, six of the seven contacts that were calculated under 0.35 eV measure 0.49 to 0.60. The ordered alloys, InAs, GaSb, AlSb, AlP, BP, BAs, BeTe, CdSe, the polar faces of CdS, compound contacts on any of these but Si and Ge, hole barriers, interface energies and the effect of changing the face are unchecked.", "properties": {"electron barrier": {"bar": "missed, with an error in a change of 0.42 eV, against a bar of 0.40 and 1.50 for predicting no change, once two partly finished cases are counted", "least_change_taken_as_resolved": "0.45 eV"}}, "failed": {"a barrier's change between two contacts on one III–V crystal": "an error in a change of 0.22 eV, against a bar of 0.40 and 0.17 for predicting no change", "a barrier's change between two nitrides or other such compounds on Si or Ge": "an error in a change of 0.36 eV, against a bar of 0.40 and 0.26 for predicting no change"}}, "notes": ["every interface is clean and at 0 K; the search lets the outer 3 to 4 Å of each crystal mix, which for a reactive metal can take up most or all of the contact, as that may be only 11 Å thick", "the search is short and can miss the lowest arrangement, and the barriers have no image lowering or band bending", "the k-mesh is shifted to leave out the zone's centre, so states at a band's very edge aren't sampled; a negative barrier means that the Fermi level lies in the band, and its size is rough", "VASP supplied the band edges' small steps from the k-mesh to the true extrema, and the spin–orbit shift"], "caution": "Some of these results are doubtful; see the notes after them.", "electron_barrier_eV": 1.29, "hole_barrier_eV": 0.94, "hse06_band_gap_eV": 2.23, "interface_energy_J_per_m2": -0.67, "interface_energy_with_no_reservoir_J_per_m2": -0.57, "values_are": "means over the cells", "cells_without_a_result": 0, "barrier_standard_error_eV": 0.09, "barrier_standard_error_is": "from the difference between a cell's two interfaces", "chemical_potentials_against_the_elements_eV": {"Ga": -0.53, "P": -0.53, "Pt": 0.0}, "cells": [{"contact_face": "(110)", "contact_strains_percent": [3.7, -2.2], "area_angstrom2": 89.1, "formula": "Ga56P60Pt73", "electron_barrier_eV": 1.36, "hole_barrier_eV": 0.87, "interface_energy_J_per_m2": -0.75, "rough_electron_barriers_at_the_semiconductors_upper_and_lower_faces_from_the_field_in_its_middle_eV": [1.55, 1.17], "k_mesh": [4, 2, 1], "largest_force_eV_per_angstrom": 0.063, "relaxation_settled": true, "thickest_mixed_layer_angstrom": 6.4, "contact_atoms": 73, "contact_atoms_over_3.6_angstrom_from_the_semiconductors": 9, "structure_from_the_learned_potential": {"lattice_angstrom": [[7.707, 0.0, 0.0], [0.0, 11.561, 0.0], [2.604, 2.049, 38.682]], "species": ["Pt", "Pt", "Pt", "Pt", "Pt", "Pt", "Pt", "Pt", "P", "Ga", "P", "Pt", "P", "Pt", "Pt", "Pt", "Ga", "Pt", "P", "Ga", "Pt", "Pt", "Pt", "P", "P", "Ga", "Pt", "Pt", "Ga", "Pt", "Pt", "P", "Pt", "Pt", "P", "Pt", "Pt", "Ga", "Ga", "P", "P", "P", "P", "Ga", "Ga", "Ga", "Ga", "Ga", "Ga", "P", "P", "P", "P", "P", "P", "Ga", "Ga", "Ga", "Ga", "Ga", "Ga", "P", "P", "P", "P", "P", "P", "Ga", "Ga", "Ga", "Ga", "Ga", "Ga", "P", "P", "P", "P", "P", "P", "Ga", "Ga", "Ga", "Ga", "Ga", "Ga", "P", "P", "P", "P", "P", "P", "Ga", "Ga", "Ga", "Ga", "Ga", "Ga", "P", "P", "P", "P", "P", "P", "Ga", "Ga", "Ga", "Ga", "Ga", "Ga", "P", "P", "P", "P", "P", "P", "Ga", "Ga", "Ga", "Ga", "Ga", "Ga", "P", "P", "P", "P", "P", "P", "Ga", "Pt", "Ga", "Pt", "Ga", "Ga", "Pt", "Pt", "Pt", "P", "Ga", "Pt", "Pt", "Pt", "Pt", "Pt", "Pt", "P", "Pt", "Ga", "Pt", "Pt", "P", "P", "Pt", "Pt", "Pt", "Pt", "Ga", "P", "Pt", "Pt", "Pt", "Pt", "Pt", "Pt", "Pt", "P", "Pt", "Pt", "Pt", "Pt", "Pt", "Pt", "Pt", "Pt", "Pt", "Pt", "Pt", "Pt", "Pt", "Pt", "Pt", "Pt", "Pt", "Pt", "Pt", "Pt", "Pt", "Pt", "Pt", "Pt"], "cartesian_positions_angstrom": [[3.247, 5.12, -17.107], [3.159, 10.978, -17.19], [3.263, 2.292, -17.236], [7.042, 10.93, -17.163], [7.124, 2.178, -17.218], [3.227, 7.999, -17.068], [7.086, 5.126, -16.957], [6.83, 8.185, -16.728], [5.157, 1.104, -16.604], [1.147, 6.926, -15.897], [4.897, 7.836, -15.569], [1.37, 9.528, -15.516], [7.256, 3.481, -15.341], [5.088, 5.619, -15.115], [1.372, 1.85, -15.229], [5.05, 10.937, -15.066], [3.702, 3.39, -15.08], [1.517, 4.653, -15.03], [2.689, 11.405, -14.963], [7.563, 11.51, -14.798], [7.006, 9.272, -13.781], [5.717, 3.286, -13.642], [4.276, 8.7, -13.542], [1.944, 8.494, -13.468], [6.237, 5.59, -13.122], [5.469, 0.814, -13.062], [3.047, 1.412, -13.178], [0.659, 6.56, -13.18], [1.846, 3.76, -12.75], [4.04, 6.091, -12.616], [0.128, 1.42, -12.578], [0.127, 10.724, -12.05], [3.944, 3.608, -11.513], [7.427, 4.193, -11.571], [3.848, 11.494, -11.396], [2.131, 9.629, -11.313], [5.886, 9.691, -11.222], [0.079, 8.052, -11.16], [4.045, 8.024, -10.954], [7.683, 2.214, -10.358], [3.851, 5.635, -10.242], [3.842, 1.783, -10.156], [0.019, 5.922, -10.084], [1.851, 1.939, -8.923], [5.826, 1.91, -8.914], [1.988, 9.644, -8.911], [5.76, 5.777, -8.83], [1.962, 5.788, -8.822], [5.809, 9.637, -8.855], [1.889, -0.002, -7.536], [1.942, 7.747, -7.495], [5.792, -0.004, -7.509], [5.768, 7.727, -7.482], [1.939, 3.837, -7.495], [5.786, 3.827, -7.501], [3.839, 0.001, -6.142], [3.865, 3.845, -6.134], [3.853, 7.723, -6.105], [-0.003, -0.012, -6.117], [0.006, 3.854, -6.139], [0.004, 7.714, -6.123], [3.854, 1.927, -4.769], [3.854, 5.781, -4.769], [3.854, 9.634, -4.769], [0.0, 1.927, -4.769], [0.0, 5.781, -4.769], [0.0, 9.634, -4.769], [5.781, 9.634, -3.406], [5.781, 1.927, -3.406], [5.781, 5.781, -3.406], [1.927, 9.634, -3.406], [1.927, 1.927, -3.406], [1.927, 5.781, -3.406], [5.781, 0.0, -2.044], [5.781, 3.854, -2.044], [5.781, 7.708, -2.044], [1.927, 0.0, -2.044], [1.927, 3.854, -2.044], [1.927, 7.708, -2.044], [0.0, 7.708, -0.681], [0.0, 0.0, -0.681], [0.0, 3.854, -0.681], [3.854, 7.708, -0.681], [3.854, 0.0, -0.681], [3.854, 3.854, -0.681], [0.0, 9.634, 0.681], [0.0, 1.927, 0.681], [0.0, 5.781, 0.681], [3.854, 9.634, 0.681], [3.854, 1.927, 0.681], [3.854, 5.781, 0.681], [1.927, 5.781, 2.044], [1.927, 9.634, 2.044], [1.927, 1.927, 2.044], [5.781, 5.781, 2.044], [5.781, 9.634, 2.044], [5.781, 1.927, 2.044], [1.927, 7.708, 3.406], [1.927, 0.0, 3.406], [1.927, 3.854, 3.406], [5.781, 7.708, 3.406], [5.781, 0.0, 3.406], [5.781, 3.854, 3.406], [3.854, 3.854, 4.769], [3.854, 7.708, 4.769], [3.854, 0.0, 4.769], [7.708, 3.854, 4.769], [7.708, 7.708, 4.769], [7.708, 0.0, 4.769], [3.845, 5.76, 6.132], [3.821, 9.63, 6.125], [3.912, 1.937, 6.17], [7.657, 5.788, 6.108], [7.746, 9.636, 6.097], [7.709, 1.929, 6.163], [5.803, 9.588, 7.384], [1.883, 5.882, 7.437], [1.97, 1.986, 7.492], [5.758, 5.627, 7.536], [1.906, 9.684, 7.545], [5.815, 1.947, 7.638], [5.726, 7.638, 8.698], [1.748, 3.973, 8.761], [5.87, 11.418, 8.844], [1.893, 0.074, 8.863], [1.922, 7.751, 8.883], [5.902, 3.834, 9.108], [3.918, 8.06, 10.161], [0.029, 11.498, 10.23], [3.768, 0.026, 10.315], [0.123, 3.966, 10.417], [2.767, 4.846, 10.68], [6.825, 7.74, 10.708], [5.544, 9.96, 10.928], [1.481, 7.068, 11.105], [4.995, 3.94, 11.239], [0.296, 1.886, 11.521], [1.021, 9.567, 11.537], [5.654, 1.248, 11.66], [1.922, 0.216, 12.218], [4.039, 6.493, 12.155], [2.167, 3.007, 12.279], [6.897, 5.953, 12.383], [3.396, 9.192, 12.539], [3.799, 1.456, 12.912], [7.181, 3.321, 13.255], [5.733, 10.601, 13.277], [7.316, 8.565, 13.359], [1.776, 5.407, 13.384], [5.138, 4.832, 13.499], [1.792, 8.804, 14.129], [0.15, 11.186, 14.443], [3.85, 3.127, 14.474], [3.701, 11.343, 14.468], [5.136, 7.037, 14.594], [7.673, 6.284, 14.847], [7.669, 1.872, 14.9], [2.28, 7.121, 15.539], [5.943, 4.491, 15.663], [5.733, 9.932, 15.792], [1.987, 1.425, 15.827], [5.67, 1.274, 15.778], [2.001, 4.428, 15.923], [1.954, 9.946, 16.051], [5.718, 7.76, 16.619], [3.838, -0.086, 17.344], [-0.021, -0.118, 17.317], [3.893, 2.854, 17.221], [-0.039, 2.874, 17.045], [3.993, 5.8, 17.209], [0.088, 5.777, 17.274], [3.818, 8.657, 17.43], [0.02, 8.588, 17.323], [1.952, 1.335, 18.662], [5.75, 1.361, 18.632], [2.013, 4.315, 18.654], [5.824, 4.272, 18.591], [1.954, 7.204, 18.761], [5.854, 7.132, 18.816], [1.89, 10.051, 18.853], [5.778, 10.093, 18.81], [0.022, 2.759, 19.853], [3.894, 2.83, 20.035], [0.105, 5.756, 20.131], [3.9, 5.751, 20.137], [0.072, 8.62, 20.273], [3.823, 8.643, 20.248], [-0.023, -0.05, 20.126], [3.824, -0.089, 20.218]]}, "structure_relaxed_in_r2scan": {"lattice_angstrom": [[7.707, 0.0, 0.0], [0.0, 11.561, 0.0], [2.613, 1.969, 38.698]], "species": ["Pt", "Pt", "Pt", "Pt", "Pt", "Pt", "Pt", "Pt", "P", "Ga", "P", "Pt", "P", "Pt", "Pt", "Pt", "Ga", "Pt", "P", "Ga", "Pt", "Pt", "Pt", "P", "P", "Ga", "Pt", "Pt", "Ga", "Pt", "Pt", "P", "Pt", "Pt", "P", "Pt", "Pt", "Ga", "Ga", "P", "P", "P", "P", "Ga", "Ga", "Ga", "Ga", "Ga", "Ga", "P", "P", "P", "P", "P", "P", "Ga", "Ga", "Ga", "Ga", "Ga", "Ga", "P", "P", "P", "P", "P", "P", "Ga", "Ga", "Ga", "Ga", "Ga", "Ga", "P", "P", "P", "P", "P", "P", "Ga", "Ga", "Ga", "Ga", "Ga", "Ga", "P", "P", "P", "P", "P", "P", "Ga", "Ga", "Ga", "Ga", "Ga", "Ga", "P", "P", "P", "P", "P", "P", "Ga", "Ga", "Ga", "Ga", "Ga", "Ga", "P", "P", "P", "P", "P", "P", "Ga", "Ga", "Ga", "Ga", "Ga", "Ga", "P", "P", "P", "P", "P", "P", "Ga", "Pt", "Ga", "Pt", "Ga", "Ga", "Pt", "Pt", "Pt", "P", "Ga", "Pt", "Pt", "Pt", "Pt", "Pt", "Pt", "P", "Pt", "Ga", "Pt", "Pt", "P", "P", "Pt", "Pt", "Pt", "Pt", "Ga", "P", "Pt", "Pt", "Pt", "Pt", "Pt", "Pt", "Pt", "P", "Pt", "Pt", "Pt", "Pt", "Pt", "Pt", "Pt", "Pt", "Pt", "Pt", "Pt", "Pt", "Pt", "Pt", "Pt", "Pt", "Pt", "Pt", "Pt", "Pt", "Pt", "Pt", "Pt", "Pt"], "cartesian_positions_angstrom": [[3.196, 5.257, -17.035], [3.197, 11.111, -17.238], [3.229, 2.449, -17.217], [7.017, 11.008, -17.189], [7.072, 2.215, -17.23], [3.264, 8.105, -17.099], [7.107, 5.221, -16.953], [6.856, 8.256, -16.742], [5.074, 1.169, -16.681], [1.268, 6.926, -16.04], [4.914, 7.848, -15.595], [1.382, 9.633, -15.523], [7.258, 3.547, -15.412], [5.144, 5.661, -15.077], [1.373, 1.969, -15.181], [4.997, 11.026, -15.098], [3.649, 3.538, -15.038], [1.429, 4.756, -14.817], [2.623, 11.505, -15.046], [7.53, 11.628, -14.857], [6.902, 9.402, -13.878], [5.751, 3.321, -13.71], [4.349, 8.715, -13.552], [2.088, 8.633, -13.553], [6.384, 5.615, -13.068], [5.464, 0.878, -13.049], [3.055, 1.322, -13.185], [0.462, 6.99, -13.541], [1.752, 3.56, -12.681], [4.157, 6.061, -12.614], [0.11, 1.377, -12.522], [0.156, 10.676, -12.145], [3.93, 3.556, -11.54], [7.325, 4.086, -11.505], [3.829, 11.476, -11.385], [2.142, 9.626, -11.346], [5.966, 9.673, -11.24], [0.126, 7.977, -11.228], [4.092, 8.005, -11.001], [7.714, 2.141, -10.292], [3.882, 5.58, -10.272], [3.836, 1.758, -10.146], [0.007, 5.883, -10.104], [1.871, 1.894, -8.881], [5.83, 1.897, -8.896], [2.005, 9.592, -8.93], [5.771, 5.774, -8.826], [1.969, 5.745, -8.869], [5.841, 9.604, -8.873], [1.894, -0.045, -7.524], [1.942, 7.698, -7.51], [5.779, -0.025, -7.509], [5.766, 7.712, -7.469], [1.941, 3.822, -7.5], [5.781, 3.822, -7.499], [3.835, -0.006, -6.14], [3.86, 3.844, -6.136], [3.844, 7.719, -6.108], [-0.009, -0.016, -6.121], [0.006, 3.852, -6.145], [0.009, 7.71, -6.126], [3.854, 1.927, -4.769], [3.854, 5.781, -4.769], [3.854, 9.634, -4.769], [0.0, 1.927, -4.769], [0.0, 5.781, -4.769], [0.0, 9.634, -4.769], [5.781, 9.634, -3.406], [5.781, 1.927, -3.406], [5.781, 5.781, -3.406], [1.927, 9.634, -3.406], [1.927, 1.927, -3.406], [1.927, 5.781, -3.406], [5.781, 0.0, -2.044], [5.781, 3.854, -2.044], [5.781, 7.708, -2.044], [1.927, 0.0, -2.044], [1.927, 3.854, -2.044], [1.927, 7.708, -2.044], [0.0, 7.708, -0.681], [0.0, 0.0, -0.681], [0.0, 3.854, -0.681], [3.854, 7.708, -0.681], [3.854, 0.0, -0.681], [3.854, 3.854, -0.681], [0.0, 9.634, 0.681], [0.0, 1.927, 0.681], [0.0, 5.781, 0.681], [3.854, 9.634, 0.681], [3.854, 1.927, 0.681], [3.854, 5.781, 0.681], [1.927, 5.781, 2.044], [1.927, 9.634, 2.044], [1.927, 1.927, 2.044], [5.781, 5.781, 2.044], [5.781, 9.634, 2.044], [5.781, 1.927, 2.044], [1.927, 7.708, 3.406], [1.927, 0.0, 3.406], [1.927, 3.854, 3.406], [5.781, 7.708, 3.406], [5.781, 0.0, 3.406], [5.781, 3.854, 3.406], [3.854, 3.854, 4.769], [3.854, 7.708, 4.769], [3.854, 0.0, 4.769], [7.708, 3.854, 4.769], [7.708, 7.708, 4.769], [7.708, 0.0, 4.769], [3.822, 5.764, 6.133], [3.827, 9.626, 6.132], [3.905, 1.938, 6.164], [7.642, 5.783, 6.106], [7.759, 9.64, 6.102], [7.708, 1.932, 6.172], [5.814, 9.581, 7.383], [1.851, 5.883, 7.448], [1.969, 2.005, 7.499], [5.737, 5.624, 7.524], [1.914, 9.688, 7.566], [5.803, 1.942, 7.624], [5.759, 7.626, 8.697], [1.767, 3.988, 8.781], [5.892, 11.416, 8.826], [1.961, 0.093, 8.87], [1.958, 7.758, 8.9], [5.843, 3.832, 9.094], [3.952, 8.064, 10.144], [0.05, 11.547, 10.194], [3.817, 0.03, 10.323], [0.075, 3.926, 10.378], [2.799, 4.829, 10.697], [6.871, 7.695, 10.694], [5.586, 9.965, 10.937], [1.543, 7.11, 11.14], [5.012, 3.915, 11.271], [0.309, 1.9, 11.501], [0.903, 9.619, 11.534], [5.67, 1.227, 11.715], [1.935, 0.24, 12.223], [4.104, 6.52, 12.19], [2.162, 3.007, 12.301], [6.983, 5.861, 12.329], [3.356, 9.239, 12.465], [3.815, 1.451, 12.934], [7.141, 3.222, 13.274], [5.674, 10.409, 13.336], [7.355, 8.464, 13.374], [1.872, 5.419, 13.321], [5.191, 4.846, 13.49], [1.813, 8.865, 14.106], [0.121, 11.148, 14.394], [3.847, 3.154, 14.467], [3.686, 11.317, 14.453], [5.236, 7.029, 14.63], [7.729, 6.167, 14.823], [7.672, 1.809, 14.928], [2.33, 7.129, 15.404], [5.907, 4.48, 15.693], [5.742, 9.996, 15.877], [2.016, 1.456, 15.777], [5.658, 1.279, 15.786], [1.949, 4.457, 15.876], [1.933, 9.94, 16.062], [5.773, 7.819, 16.633], [3.815, -0.066, 17.353], [0.019, -0.064, 17.334], [3.888, 2.901, 17.21], [-0.038, 2.895, 17.015], [3.917, 5.796, 17.208], [0.057, 5.816, 17.273], [3.799, 8.604, 17.395], [0.027, 8.613, 17.404], [1.971, 1.376, 18.637], [5.76, 1.374, 18.635], [1.984, 4.329, 18.623], [5.804, 4.308, 18.587], [1.946, 7.188, 18.759], [5.808, 7.154, 18.832], [1.902, 10.082, 18.838], [5.783, 10.111, 18.8], [0.04, 2.796, 19.8], [3.897, 2.856, 19.995], [0.091, 5.78, 20.13], [3.872, 5.748, 20.14], [0.099, 8.626, 20.295], [3.802, 8.679, 20.196], [-0.009, -0.052, 20.15], [3.851, -0.052, 20.227]]}}, {"contact_face": "(110)", "contact_strains_percent": [3.7, -2.2], "area_angstrom2": 44.6, "formula": "Ga27P28Pt37", "electron_barrier_eV": 1.36, "hole_barrier_eV": 0.88, "interface_energy_J_per_m2": -0.8, "rough_electron_barriers_at_the_semiconductors_upper_and_lower_faces_from_the_field_in_its_middle_eV": [1.44, 1.27], "k_mesh": [6, 4, 1], "largest_force_eV_per_angstrom": 0.072, "relaxation_settled": true, "thickest_mixed_layer_angstrom": 5.7, "contact_atoms": 37, "contact_atoms_over_3.6_angstrom_from_the_semiconductors": 4, "structure_from_the_learned_potential": {"lattice_angstrom": [[3.854, 3.854, 0.0], [-7.707, 3.854, 0.0], [-0.213, 2.304, 37.206]], "species": ["Pt", "Pt", "P", "Ga", "Pt", "Pt", "P", "Pt", "Pt", "Pt", "Pt", "Ga", "Ga", "Pt", "P", "Pt", "Pt", "Pt", "Pt", "Pt", "P", "P", "Ga", "Ga", "Ga", "P", "P", "P", "Ga", "Ga", "Ga", "P", "P", "P", "Ga", "Ga", "Ga", "P", "P", "P", "Ga", "Ga", "Ga", "P", "P", "P", "Ga", "Ga", "Ga", "P", "P", "P", "Ga", "Ga", "Ga", "P", "P", "P", "Ga", "Ga", "Ga", "P", "P", "P", "Ga", "Ga", "Pt", "Pt", "Pt", "Pt", "Pt", "P", "Ga", "Pt", "Pt", "P", "Pt", "Pt", "Pt", "Pt", "Pt", "Pt", "Pt", "Pt", "Pt", "Pt", "Pt", "Pt", "Pt", "Pt", "Pt", "Pt"], "cartesian_positions_angstrom": [[2.102, 4.766, -17.001], [-4.499, 4.002, -16.693], [-1.59, 5.79, -16.369], [1.123, 1.639, -16.382], [-3.729, 6.675, -16.148], [-0.542, 3.416, -16.089], [1.037, 4.673, -14.993], [-2.605, 4.62, -14.594], [-0.529, 1.163, -14.426], [-4.189, 2.515, -14.352], [-5.327, 5.09, -14.214], [-2.948, 6.947, -13.636], [-1.365, 3.05, -13.056], [1.077, 4.626, -12.616], [1.92, 2.46, -12.358], [-1.594, 5.402, -12.051], [3.6, 3.846, -11.558], [-2.912, 3.143, -10.968], [-5.35, 4.477, -10.976], [0.038, 2.679, -10.727], [-3.374, 5.662, -10.571], [-0.14, 5.09, -10.225], [-1.649, 2.04, -8.992], [1.604, 1.898, -8.934], [-1.921, 5.724, -8.688], [1.968, 3.879, -7.633], [-5.801, 3.884, -7.479], [-1.943, 3.786, -7.401], [-3.875, 3.856, -6.097], [-0.035, -0.008, -6.138], [0.05, 3.865, -6.152], [-3.854, 5.781, -4.769], [0.0, 1.927, -4.769], [-3.854, 1.927, -4.769], [-1.927, 1.927, -3.406], [-1.927, 5.781, -3.406], [1.927, 1.927, -3.406], [-1.927, 3.854, -2.044], [-5.781, 3.854, -2.044], [1.927, 3.854, -2.044], [0.0, 0.0, -0.681], [0.0, 3.854, -0.681], [-3.854, 3.854, -0.681], [0.0, 1.927, 0.681], [-3.854, 1.927, 0.681], [-3.854, 5.781, 0.681], [-1.927, 5.781, 2.044], [1.927, 1.927, 2.044], [-1.927, 1.927, 2.044], [-5.781, 3.854, 3.406], [1.927, 3.854, 3.406], [-1.927, 3.854, 3.406], [0.0, 3.854, 4.769], [-3.854, 3.854, 4.769], [0.0, 0.0, 4.769], [-3.873, 1.949, 6.107], [-3.849, 5.763, 6.213], [0.026, 1.912, 6.086], [-1.906, 1.994, 7.385], [-5.834, 5.715, 7.556], [-1.877, 5.796, 7.583], [1.66, 3.92, 8.651], [-1.724, 3.8, 8.939], [-5.77, 3.809, 9.025], [-3.803, 4.208, 10.256], [-0.769, 0.646, 10.32], [0.094, 4.392, 10.255], [-3.051, 6.61, 10.844], [-1.991, 2.641, 11.075], [0.754, 1.575, 12.074], [-4.471, 2.434, 12.175], [-4.885, 6.26, 12.336], [-0.357, 3.681, 12.732], [-3.062, 4.771, 12.828], [2.183, 4.567, 13.027], [-1.828, 6.432, 14.084], [-6.9, 4.376, 14.566], [-1.95, 3.117, 14.621], [-4.874, 6.172, 14.639], [0.004, 5.096, 14.736], [0.429, 2.747, 16.049], [-2.513, 5.538, 16.09], [-1.51, 0.812, 16.081], [-4.471, 3.711, 16.006], [-0.182, 5.138, 17.577], [-6.843, 4.11, 17.463], [-2.092, 3.166, 17.461], [-4.924, 6.064, 17.494], [-4.537, 3.679, 18.948], [0.34, 2.653, 18.752], [-2.567, 5.587, 18.926], [-1.591, 0.757, 18.811]]}, "structure_relaxed_in_r2scan": {"lattice_angstrom": [[3.854, 3.854, 0.0], [-7.707, 3.854, 0.0], [-0.06, 2.499, 37.23]], "species": ["Pt", "Pt", "P", "Ga", "Pt", "Pt", "P", "Pt", "Pt", "Pt", "Pt", "Ga", "Ga", "Pt", "P", "Pt", "Pt", "Pt", "Pt", "Pt", "P", "P", "Ga", "Ga", "Ga", "P", "P", "P", "Ga", "Ga", "Ga", "P", "P", "P", "Ga", "Ga", "Ga", "P", "P", "P", "Ga", "Ga", "Ga", "P", "P", "P", "Ga", "Ga", "Ga", "P", "P", "P", "Ga", "Ga", "Ga", "P", "P", "P", "Ga", "Ga", "Ga", "P", "P", "P", "Ga", "Ga", "Pt", "Pt", "Pt", "Pt", "Pt", "P", "Ga", "Pt", "Pt", "P", "Pt", "Pt", "Pt", "Pt", "Pt", "Pt", "Pt", "Pt", "Pt", "Pt", "Pt", "Pt", "Pt", "Pt", "Pt", "Pt"], "cartesian_positions_angstrom": [[2.049, 4.662, -16.983], [-4.418, 4.047, -16.685], [-1.584, 5.911, -16.412], [1.069, 1.491, -16.428], [-3.75, 6.673, -16.163], [-0.485, 3.34, -16.095], [1.023, 4.63, -14.971], [-2.54, 4.632, -14.685], [-0.547, 1.147, -14.404], [-4.143, 2.534, -14.396], [-5.319, 5.112, -14.251], [-2.929, 6.941, -13.66], [-1.476, 3.0, -13.057], [1.104, 4.576, -12.608], [1.922, 2.395, -12.337], [-1.57, 5.352, -12.128], [3.634, 3.774, -11.573], [-2.956, 3.126, -10.947], [-5.332, 4.524, -10.871], [0.057, 2.629, -10.748], [-3.302, 5.627, -10.573], [-0.16, 5.04, -10.304], [-1.627, 2.083, -8.994], [1.553, 1.923, -8.886], [-1.897, 5.733, -8.695], [1.961, 3.913, -7.635], [-5.796, 3.882, -7.478], [-1.939, 3.807, -7.392], [-3.876, 3.858, -6.098], [-0.038, -0.01, -6.141], [0.052, 3.87, -6.149], [-3.854, 5.781, -4.769], [0.0, 1.927, -4.769], [-3.854, 1.927, -4.769], [-1.927, 1.927, -3.406], [-1.927, 5.781, -3.406], [1.927, 1.927, -3.406], [-1.927, 3.854, -2.044], [-5.781, 3.854, -2.044], [1.927, 3.854, -2.044], [0.0, 0.0, -0.681], [0.0, 3.854, -0.681], [-3.854, 3.854, -0.681], [0.0, 1.927, 0.681], [-3.854, 1.927, 0.681], [-3.854, 5.781, 0.681], [-1.927, 5.781, 2.044], [1.927, 1.927, 2.044], [-1.927, 1.927, 2.044], [-5.781, 3.854, 3.406], [1.927, 3.854, 3.406], [-1.927, 3.854, 3.406], [0.0, 3.854, 4.769], [-3.854, 3.854, 4.769], [0.0, 0.0, 4.769], [-3.895, 1.946, 6.103], [-3.878, 5.763, 6.21], [-0.001, 1.91, 6.082], [-1.933, 1.958, 7.385], [-5.876, 5.678, 7.55], [-1.907, 5.766, 7.579], [1.634, 3.883, 8.639], [-1.771, 3.76, 8.926], [-5.809, 3.788, 9.029], [-3.836, 4.192, 10.235], [-0.93, 0.606, 10.418], [0.019, 4.488, 10.158], [-3.132, 6.611, 10.832], [-2.017, 2.644, 11.144], [0.734, 1.495, 12.166], [-4.554, 2.429, 12.105], [-4.958, 6.271, 12.417], [-0.255, 3.717, 12.68], [-3.153, 4.724, 12.787], [2.224, 4.575, 13.131], [-1.938, 6.271, 14.016], [-6.674, 4.347, 14.655], [-1.913, 3.171, 14.592], [-4.751, 6.193, 14.705], [-0.002, 5.172, 14.73], [0.514, 2.775, 16.017], [-2.376, 5.632, 16.181], [-1.444, 0.868, 16.044], [-4.31, 3.759, 16.114], [-0.046, 5.184, 17.566], [-6.766, 4.182, 17.492], [-1.976, 3.227, 17.475], [-4.824, 6.117, 17.526], [-4.505, 3.72, 19.006], [0.446, 2.736, 18.72], [-2.479, 5.608, 18.957], [-1.476, 0.837, 18.8]]}}, {"contact_face": "(100)", "contact_strains_percent": [-2.2, -2.2], "area_angstrom2": 59.4, "formula": "Ga37P38Pt57", "electron_barrier_eV": 1.23, "hole_barrier_eV": 1.01, "interface_energy_J_per_m2": -0.66, "rough_electron_barriers_at_the_semiconductors_upper_and_lower_faces_from_the_field_in_its_middle_eV": [1.52, 0.93], "k_mesh": [4, 4, 1], "largest_force_eV_per_angstrom": 0.055, "relaxation_settled": true, "thickest_mixed_layer_angstrom": 4.4, "contact_atoms": 57, "contact_atoms_over_3.6_angstrom_from_the_semiconductors": 21, "structure_from_the_learned_potential": {"lattice_angstrom": [[7.707, 0.0, 0.0], [0.0, 7.707, 0.0], [-2.404, -0.392, 39.87]], "species": ["Pt", "Pt", "Pt", "Pt", "Pt", "Pt", "Pt", "Pt", "P", "P", "Ga", "P", "Ga", "Pt", "Pt", "Pt", "Pt", "Pt", "Ga", "Pt", "Ga", "Ga", "P", "P", "Pt", "Pt", "P", "P", "Ga", "Ga", "Ga", "Ga", "P", "P", "P", "P", "Ga", "Ga", "Ga", "Ga", "P", "P", "P", "P", "Ga", "Ga", "Ga", "Ga", "P", "P", "P", "P", "Ga", "Ga", "Ga", "Ga", "P", "P", "P", "P", "Ga", "Ga", "Ga", "Ga", "P", "P", "P", "P", "Ga", "Ga", "Ga", "Ga", "P", "P", "P", "P", "Ga", "Ga", "Ga", "Ga", "P", "P", "P", "P", "Pt", "Ga", "Ga", "Pt", "Ga", "Pt", "Pt", "Pt", "Pt", "Pt", "Pt", "Pt", "Ga", "P", "P", "P", "Pt", "Pt", "Pt", "Pt", "Pt", "Pt", "Pt", "Pt", "Pt", "Pt", "Pt", "Pt", "Pt", "Pt", "Pt", "Pt", "Pt", "Pt", "Pt", "Pt", "Pt", "Pt", "Pt", "Pt", "Pt", "Pt", "Pt", "Pt", "Pt", "Pt", "Pt", "Pt"], "cartesian_positions_angstrom": [[3.18, 3.034, -16.77], [6.949, 6.924, -16.646], [1.199, 5.091, -16.714], [1.249, 1.077, -16.588], [5.064, 1.13, -16.604], [3.168, 6.933, -16.1], [6.961, 3.108, -16.546], [5.036, 4.994, -16.562], [1.287, 3.119, -15.497], [1.574, 6.125, -14.649], [3.979, 3.731, -14.605], [6.232, 1.824, -14.658], [5.737, 6.238, -14.509], [0.088, 0.133, -14.224], [4.298, 0.702, -13.956], [6.242, 3.856, -13.509], [3.44, 5.898, -13.208], [1.376, 3.956, -13.354], [1.977, 1.456, -13.282], [3.844, 2.88, -12.211], [7.66, 7.513, -11.742], [4.519, 7.647, -11.604], [7.51, 3.758, -11.562], [3.632, 4.867, -11.085], [5.97, 5.636, -11.233], [1.336, 5.471, -11.058], [7.623, 1.879, -10.337], [3.839, 1.675, -10.205], [1.875, 1.914, -8.938], [5.744, 1.949, -8.886], [5.885, 5.813, -8.865], [1.744, 5.851, -8.773], [1.924, 3.855, -7.53], [5.792, 3.877, -7.519], [5.799, 0.013, -7.502], [1.915, 0.046, -7.464], [3.851, 3.862, -6.137], [3.867, -0.002, -6.116], [0.009, 3.854, -6.128], [-0.007, -0.002, -6.094], [3.854, 5.781, -4.769], [3.854, 1.927, -4.769], [0.0, 5.781, -4.769], [0.0, 1.927, -4.769], [5.781, 1.927, -3.406], [5.781, 5.781, -3.406], [1.927, 1.927, -3.406], [1.927, 5.781, -3.406], [5.781, 3.854, -2.044], [5.781, 0.0, -2.044], [1.927, 3.854, -2.044], [1.927, 0.0, -2.044], [0.0, 0.0, -0.681], [0.0, 3.854, -0.681], [3.854, 0.0, -0.681], [3.854, 3.854, -0.681], [0.0, 1.927, 0.681], [0.0, 5.781, 0.681], [3.854, 1.927, 0.681], [3.854, 5.781, 0.681], [1.927, 5.781, 2.044], [1.927, 1.927, 2.044], [5.781, 5.781, 2.044], [5.781, 1.927, 2.044], [1.927, 0.0, 3.406], [1.927, 3.854, 3.406], [5.781, 0.0, 3.406], [5.781, 3.854, 3.406], [3.854, 3.854, 4.769], [3.854, 0.0, 4.769], [7.708, 3.854, 4.769], [7.708, 0.0, 4.769], [3.828, 5.797, 6.114], [3.899, 1.923, 6.136], [7.676, 5.777, 6.154], [7.746, 1.911, 6.124], [1.966, 1.895, 7.493], [5.725, 5.843, 7.508], [5.851, 2.011, 7.5], [1.921, 5.716, 7.498], [5.616, 3.915, 8.864], [1.969, 3.795, 8.856], [5.795, 0.075, 8.902], [1.945, 7.623, 8.934], [3.812, 3.456, 10.203], [3.83, 0.923, 10.159], [0.058, 0.471, 10.236], [2.968, 6.248, 10.758], [6.596, 4.735, 10.913], [1.278, 4.038, 11.065], [5.584, 7.087, 11.304], [5.923, 2.387, 11.539], [0.506, 6.498, 12.067], [3.45, 1.703, 12.556], [0.678, 1.581, 12.333], [4.495, 4.894, 12.614], [2.762, 6.871, 13.156], [2.063, 3.416, 13.114], [6.44, 6.615, 13.537], [6.5, 2.552, 13.67], [2.706, 4.644, 14.9], [0.754, 6.51, 14.937], [4.567, 6.588, 14.98], [6.474, 4.624, 14.78], [6.553, 0.723, 15.047], [2.62, 0.784, 15.04], [0.754, 2.734, 14.979], [4.579, 2.662, 14.968], [6.52, 6.506, 17.07], [4.585, 4.596, 17.075], [6.518, 2.694, 17.052], [4.572, 0.748, 17.1], [2.652, 6.508, 17.047], [0.726, 4.614, 17.048], [2.657, 2.699, 17.072], [0.752, 0.74, 17.118], [4.587, 6.53, 19.092], [2.658, 4.608, 19.122], [4.588, 2.68, 19.112], [2.652, 0.747, 19.141], [0.735, 6.521, 19.142], [6.514, 4.611, 19.112], [0.72, 2.685, 19.088], [6.512, 0.743, 19.114], [2.635, 6.53, 21.229], [0.75, 4.642, 21.147], [2.674, 2.681, 21.16], [0.74, 0.713, 21.171], [6.528, 6.567, 21.19], [4.572, 4.629, 21.144], [6.503, 2.68, 21.108], [4.572, 0.746, 21.143]]}, "structure_relaxed_in_r2scan": {"lattice_angstrom": [[7.707, 0.0, 0.0], [0.0, 7.707, 0.0], [-2.424, -0.441, 39.779]], "species": ["Pt", "Pt", "Pt", "Pt", "Pt", "Pt", "Pt", "Pt", "P", "P", "Ga", "P", "Ga", "Pt", "Pt", "Pt", "Pt", "Pt", "Ga", "Pt", "Ga", "Ga", "P", "P", "Pt", "Pt", "P", "P", "Ga", "Ga", "Ga", "Ga", "P", "P", "P", "P", "Ga", "Ga", "Ga", "Ga", "P", "P", "P", "P", "Ga", "Ga", "Ga", "Ga", "P", "P", "P", "P", "Ga", "Ga", "Ga", "Ga", "P", "P", "P", "P", "Ga", "Ga", "Ga", "Ga", "P", "P", "P", "P", "Ga", "Ga", "Ga", "Ga", "P", "P", "P", "P", "Ga", "Ga", "Ga", "Ga", "P", "P", "P", "P", "Pt", "Ga", "Ga", "Pt", "Ga", "Pt", "Pt", "Pt", "Pt", "Pt", "Pt", "Pt", "Ga", "P", "P", "P", "Pt", "Pt", "Pt", "Pt", "Pt", "Pt", "Pt", "Pt", "Pt", "Pt", "Pt", "Pt", "Pt", "Pt", "Pt", "Pt", "Pt", "Pt", "Pt", "Pt", "Pt", "Pt", "Pt", "Pt", "Pt", "Pt", "Pt", "Pt", "Pt", "Pt", "Pt", "Pt"], "cartesian_positions_angstrom": [[3.224, 3.107, -16.745], [6.944, 6.955, -16.608], [1.198, 5.165, -16.59], [1.246, 1.171, -16.626], [5.1, 1.176, -16.588], [3.192, 7.044, -16.323], [6.971, 3.168, -16.46], [5.048, 5.084, -16.457], [1.333, 3.165, -15.483], [1.86, 6.293, -14.646], [3.995, 3.785, -14.533], [6.241, 1.739, -14.653], [5.798, 6.225, -14.35], [0.177, 0.122, -14.233], [4.257, 0.698, -13.944], [6.31, 3.767, -13.564], [3.453, 5.827, -12.988], [1.394, 3.879, -13.322], [1.98, 1.47, -13.18], [3.839, 2.973, -12.093], [7.697, 7.566, -11.735], [4.532, 7.696, -11.609], [7.486, 3.752, -11.574], [3.528, 4.878, -10.788], [6.007, 5.689, -11.405], [1.254, 5.484, -11.061], [7.603, 1.893, -10.343], [3.85, 1.677, -10.183], [1.862, 1.924, -8.946], [5.745, 1.925, -8.86], [5.688, 5.748, -9.001], [1.774, 5.823, -8.777], [1.919, 3.838, -7.515], [5.78, 3.871, -7.537], [5.773, -0.044, -7.546], [1.91, 0.048, -7.482], [3.854, 3.855, -6.145], [3.864, -0.001, -6.136], [-0.005, 3.855, -6.138], [-0.026, -0.014, -6.13], [3.854, 5.781, -4.769], [3.854, 1.927, -4.769], [0.0, 5.781, -4.769], [0.0, 1.927, -4.769], [5.781, 1.927, -3.406], [5.781, 5.781, -3.406], [1.927, 1.927, -3.406], [1.927, 5.781, -3.406], [5.781, 3.854, -2.044], [5.781, 0.0, -2.044], [1.927, 3.854, -2.044], [1.927, 0.0, -2.044], [0.0, 0.0, -0.681], [0.0, 3.854, -0.681], [3.854, 0.0, -0.681], [3.854, 3.854, -0.681], [0.0, 1.927, 0.681], [0.0, 5.781, 0.681], [3.854, 1.927, 0.681], [3.854, 5.781, 0.681], [1.927, 5.781, 2.044], [1.927, 1.927, 2.044], [5.781, 5.781, 2.044], [5.781, 1.927, 2.044], [1.927, 0.0, 3.406], [1.927, 3.854, 3.406], [5.781, 0.0, 3.406], [5.781, 3.854, 3.406], [3.854, 3.854, 4.769], [3.854, 0.0, 4.769], [7.708, 3.854, 4.769], [7.708, 0.0, 4.769], [3.819, 5.798, 6.109], [3.885, 1.925, 6.14], [7.683, 5.775, 6.154], [7.738, 1.914, 6.132], [1.959, 1.91, 7.514], [5.717, 5.828, 7.493], [5.831, 2.002, 7.51], [1.922, 5.722, 7.518], [5.588, 3.92, 8.865], [1.981, 3.809, 8.888], [5.799, 0.054, 8.875], [1.969, 7.633, 8.952], [3.818, 3.423, 10.26], [3.823, 0.897, 10.199], [0.068, 0.452, 10.239], [3.006, 6.211, 10.82], [6.584, 4.728, 10.903], [1.266, 3.984, 11.09], [5.619, 7.134, 11.324], [5.98, 2.365, 11.597], [0.493, 6.445, 12.058], [3.503, 1.768, 12.584], [0.732, 1.508, 12.373], [4.593, 4.939, 12.685], [2.772, 6.876, 13.169], [2.014, 3.388, 13.138], [6.412, 6.604, 13.541], [6.484, 2.576, 13.731], [2.706, 4.655, 14.868], [0.781, 6.532, 14.898], [4.562, 6.592, 15.024], [6.493, 4.646, 14.843], [6.557, 0.7, 15.05], [2.64, 0.784, 15.04], [0.751, 2.716, 14.984], [4.587, 2.681, 15.022], [6.539, 6.507, 17.063], [4.578, 4.608, 17.083], [6.534, 2.696, 17.059], [4.562, 0.752, 17.1], [2.639, 6.507, 17.047], [0.735, 4.623, 17.027], [2.653, 2.708, 17.066], [0.765, 0.74, 17.103], [4.597, 6.527, 19.089], [2.659, 4.602, 19.093], [4.606, 2.686, 19.088], [2.66, 0.753, 19.102], [0.726, 6.516, 19.116], [6.515, 4.618, 19.112], [0.709, 2.698, 19.078], [6.515, 0.745, 19.079], [2.644, 6.522, 21.158], [0.754, 4.653, 21.12], [2.686, 2.698, 21.122], [0.767, 0.733, 21.091], [6.516, 6.562, 21.167], [4.569, 4.609, 21.133], [6.49, 2.686, 21.079], [4.562, 0.742, 21.097]]}}, {"contact_face": "(100)", "contact_strains_percent": [3.1, 3.1], "area_angstrom2": 74.3, "formula": "Ga45P46Pt60", "electron_barrier_eV": 1.23, "hole_barrier_eV": 1.0, "interface_energy_J_per_m2": -0.47, "rough_electron_barriers_at_the_semiconductors_upper_and_lower_faces_from_the_field_in_its_middle_eV": [1.35, 1.12], "k_mesh": [4, 4, 1], "largest_force_eV_per_angstrom": 0.061, "relaxation_settled": true, "thickest_mixed_layer_angstrom": 5.5, "contact_atoms": 60, "contact_atoms_over_3.6_angstrom_from_the_semiconductors": 16, "structure_from_the_learned_potential": {"lattice_angstrom": [[3.854, 7.707, 0.0], [-7.707, 3.854, 0.0], [-2.774, 0.148, 37.124]], "species": ["Pt", "Pt", "Pt", "Pt", "Pt", "Pt", "Pt", "Pt", "Pt", "P", "Ga", "Ga", "Ga", "Ga", "Pt", "Ga", "Pt", "Pt", "Pt", "Pt", "P", "P", "Pt", "P", "P", "Ga", "Ga", "Ga", "Ga", "Ga", "P", "P", "P", "P", "P", "Ga", "Ga", "Ga", "Ga", "Ga", "P", "P", "P", "P", "P", "Ga", "Ga", "Ga", "Ga", "Ga", "P", "P", "P", "P", "P", "Ga", "Ga", "Ga", "Ga", "Ga", "P", "P", "P", "P", "P", "Ga", "Ga", "Ga", "Ga", "Ga", "P", "P", "P", "P", "P", "Ga", "Ga", "Ga", "Ga", "Ga", "P", "P", "P", "P", "P", "Ga", "Ga", "Ga", "Ga", "Ga", "P", "P", "P", "P", "P", "Ga", "Ga", "Ga", "Ga", "Pt", "Pt", "Pt", "Ga", "Pt", "P", "Pt", "Pt", "Pt", "Pt", "Pt", "P", "P", "P", "Pt", "P", "Pt", "Pt", "Pt", "Pt", "Pt", "Pt", "Pt", "Pt", "P", "Pt", "Pt", "Pt", "Pt", "Pt", "Pt", "Pt", "Pt", "Pt", "Pt", "Pt", "Pt", "Pt", "Pt", "Pt", "Pt", "Pt", "Pt", "Pt", "Pt", "Pt", "Pt", "Pt", "Pt", "Pt", "Pt", "Pt"], "cartesian_positions_angstrom": [[-2.12, 7.485, -14.43], [-0.883, 3.57, -14.41], [-3.374, 11.291, -14.363], [-3.37, 4.847, -14.367], [-5.875, 6.043, -14.283], [1.667, 8.725, -14.256], [0.434, 6.166, -14.228], [-4.679, 8.782, -14.155], [-0.846, 10.129, -14.127], [-0.34, 8.085, -13.128], [0.948, 4.046, -12.905], [-3.853, 6.857, -12.782], [2.548, 6.952, -12.606], [-2.537, 3.006, -12.622], [-0.22, 1.549, -12.339], [-6.03, 3.462, -12.177], [-1.563, 5.543, -12.219], [-5.407, 5.772, -11.194], [2.405, 4.951, -11.103], [-1.125, 8.067, -11.03], [-3.072, 9.401, -10.767], [-3.272, 5.094, -10.614], [-3.918, 2.862, -10.572], [-0.034, 4.81, -10.495], [-0.166, 2.494, -10.26], [-2.187, 2.072, -9.014], [1.932, 5.723, -8.859], [-1.786, 9.667, -8.843], [-5.989, 5.863, -8.8], [-1.834, 5.684, -8.822], [1.894, 7.754, -7.668], [-1.876, 7.693, -7.542], [-5.803, 3.89, -7.508], [1.945, 3.874, -7.418], [-1.934, 3.814, -7.403], [0.033, 7.699, -6.152], [-3.879, 3.871, -6.108], [-3.796, 7.7, -6.113], [-0.044, 0.005, -6.168], [-0.01, 3.851, -6.079], [-3.854, 1.927, -4.769], [-3.854, 5.781, -4.769], [-3.854, 9.634, -4.769], [0.0, 1.927, -4.769], [0.0, 5.781, -4.769], [1.927, 5.781, -3.406], [-1.927, 1.927, -3.406], [-1.927, 5.781, -3.406], [-1.927, 9.634, -3.406], [-5.781, 5.781, -3.406], [1.927, 7.708, -2.044], [-1.927, 3.854, -2.044], [-1.927, 7.708, -2.044], [-5.781, 3.854, -2.044], [1.927, 3.854, -2.044], [-3.854, 7.708, -0.681], [0.0, 0.0, -0.681], [0.0, 3.854, -0.681], [0.0, 7.708, -0.681], [-3.854, 3.854, -0.681], [-3.854, 9.634, 0.681], [0.0, 1.927, 0.681], [0.0, 5.781, 0.681], [0.0, 9.634, 0.681], [-3.854, 5.781, 0.681], [-1.927, 5.781, 2.044], [-1.927, 9.634, 2.044], [-5.781, 5.781, 2.044], [1.927, 5.781, 2.044], [-1.927, 1.927, 2.044], [-1.927, 7.708, 3.406], [-5.781, 3.854, 3.406], [1.927, 3.854, 3.406], [1.927, 7.708, 3.406], [-1.927, 3.854, 3.406], [0.0, 3.854, 4.769], [0.0, 7.708, 4.769], [-3.854, 3.854, 4.769], [-3.854, 7.708, 4.769], [-3.854, 11.561, 4.769], [0.002, 5.777, 6.143], [0.069, 9.638, 6.153], [-3.909, 5.765, 6.1], [-3.89, 9.644, 6.136], [-0.01, 1.933, 6.133], [-1.992, 5.712, 7.408], [-1.912, 9.621, 7.4], [-5.809, 5.825, 7.501], [1.907, 5.793, 7.578], [-1.86, 1.974, 7.594], [-1.977, 7.634, 8.688], [-5.817, 3.817, 8.767], [-5.786, 7.71, 8.93], [-1.79, 3.955, 8.988], [1.977, 7.812, 9.052], [-0.311, 6.755, 10.042], [-3.777, 7.636, 10.164], [-3.967, 3.301, 10.03], [-3.734, 11.207, 10.303], [0.183, 4.315, 10.382], [0.766, 8.79, 10.908], [-2.252, 4.285, 11.588], [-0.8, 2.217, 11.676], [-3.696, 9.349, 11.934], [1.682, 5.108, 12.079], [-4.786, 2.77, 12.321], [-3.598, 6.547, 12.396], [-0.662, 6.393, 12.474], [-7.299, 4.226, 12.73], [1.312, 3.082, 12.982], [-5.075, 4.886, 13.148], [0.195, 8.514, 13.171], [-1.737, 4.218, 13.844], [1.772, 6.844, 13.694], [-3.127, 8.285, 13.963], [-1.642, 1.883, 14.129], [-3.686, 3.782, 14.968], [0.167, 4.759, 14.943], [-3.638, 10.277, 15.065], [-2.294, 6.276, 14.95], [-1.16, 8.999, 14.953], [-6.166, 5.092, 15.17], [-4.903, 7.583, 15.226], [1.642, 7.535, 15.907], [-1.702, 4.342, 16.991], [0.791, 3.089, 17.042], [-4.233, 5.642, 17.092], [-2.962, 1.814, 16.842], [-0.382, 0.596, 17.027], [-5.55, 3.103, 17.042], [-0.388, 6.93, 16.892], [2.096, 5.611, 17.072], [-2.939, 8.229, 17.067], [-1.085, 2.444, 18.943], [-6.19, 5.057, 18.939], [-3.581, 3.701, 18.893], [1.514, 7.599, 18.983], [-3.631, 10.147, 18.948], [-1.021, 8.862, 18.884], [0.194, 5.002, 18.937], [-4.884, 7.586, 18.991], [-2.317, 6.308, 18.93], [-0.353, 0.5, 20.832], [-5.541, 3.073, 20.77], [-2.991, 1.805, 20.834], [2.136, 5.678, 20.852], [-2.927, 8.264, 20.814], [-0.42, 6.925, 20.846], [0.853, 3.122, 20.853], [-4.225, 5.633, 20.828], [-1.675, 4.39, 20.849]]}, "structure_relaxed_in_r2scan": {"lattice_angstrom": [[3.854, 7.707, 0.0], [-7.707, 3.854, 0.0], [-2.744, 0.16, 37.065]], "species": ["Pt", "Pt", "Pt", "Pt", "Pt", "Pt", "Pt", "Pt", "Pt", "P", "Ga", "Ga", "Ga", "Ga", "Pt", "Ga", "Pt", "Pt", "Pt", "Pt", "P", "P", "Pt", "P", "P", "Ga", "Ga", "Ga", "Ga", "Ga", "P", "P", "P", "P", "P", "Ga", "Ga", "Ga", "Ga", "Ga", "P", "P", "P", "P", "P", "Ga", "Ga", "Ga", "Ga", "Ga", "P", "P", "P", "P", "P", "Ga", "Ga", "Ga", "Ga", "Ga", "P", "P", "P", "P", "P", "Ga", "Ga", "Ga", "Ga", "Ga", "P", "P", "P", "P", "P", "Ga", "Ga", "Ga", "Ga", "Ga", "P", "P", "P", "P", "P", "Ga", "Ga", "Ga", "Ga", "Ga", "P", "P", "P", "P", "P", "Ga", "Ga", "Ga", "Ga", "Pt", "Pt", "Pt", "Ga", "Pt", "P", "Pt", "Pt", "Pt", "Pt", "Pt", "P", "P", "P", "Pt", "P", "Pt", "Pt", "Pt", "Pt", "Pt", "Pt", "Pt", "Pt", "P", "Pt", "Pt", "Pt", "Pt", "Pt", "Pt", "Pt", "Pt", "Pt", "Pt", "Pt", "Pt", "Pt", "Pt", "Pt", "Pt", "Pt", "Pt", "Pt", "Pt", "Pt", "Pt", "Pt", "Pt", "Pt", "Pt", "Pt"], "cartesian_positions_angstrom": [[-2.097, 7.553, -14.404], [-0.909, 3.584, -14.518], [-3.362, 11.273, -14.345], [-3.37, 4.823, -14.466], [-5.827, 5.997, -14.322], [1.614, 8.729, -14.3], [0.417, 6.11, -14.208], [-4.676, 8.764, -14.141], [-0.862, 10.163, -13.956], [-0.277, 8.038, -13.123], [0.926, 3.957, -12.959], [-3.854, 6.797, -12.835], [2.51, 6.963, -12.684], [-2.53, 3.049, -12.677], [-0.274, 1.616, -12.402], [-6.144, 3.51, -12.065], [-1.642, 5.476, -12.232], [-5.446, 5.827, -11.195], [2.156, 5.053, -11.111], [-1.587, 8.37, -11.332], [-3.409, 9.659, -10.548], [-3.327, 5.113, -10.605], [-3.952, 2.894, -10.603], [-0.154, 4.794, -10.495], [-0.225, 2.515, -10.274], [-2.219, 2.094, -9.0], [2.122, 5.772, -8.8], [-1.724, 9.55, -8.905], [-6.018, 5.848, -8.809], [-1.827, 5.651, -8.815], [1.917, 7.786, -7.638], [-1.865, 7.649, -7.53], [-5.779, 3.847, -7.548], [1.973, 3.869, -7.432], [-1.934, 3.809, -7.374], [0.043, 7.693, -6.15], [-3.889, 3.871, -6.113], [-3.784, 7.693, -6.116], [-0.008, 0.007, -6.179], [0.01, 3.854, -6.09], [-3.854, 1.927, -4.769], [-3.854, 5.781, -4.769], [-3.854, 9.634, -4.769], [0.0, 1.927, -4.769], [0.0, 5.781, -4.769], [1.927, 5.781, -3.406], [-1.927, 1.927, -3.406], [-1.927, 5.781, -3.406], [-1.927, 9.634, -3.406], [-5.781, 5.781, -3.406], [1.927, 7.708, -2.044], [-1.927, 3.854, -2.044], [-1.927, 7.708, -2.044], [-5.781, 3.854, -2.044], [1.927, 3.854, -2.044], [-3.854, 7.708, -0.681], [0.0, 0.0, -0.681], [0.0, 3.854, -0.681], [0.0, 7.708, -0.681], [-3.854, 3.854, -0.681], [-3.854, 9.634, 0.681], [0.0, 1.927, 0.681], [0.0, 5.781, 0.681], [0.0, 9.634, 0.681], [-3.854, 5.781, 0.681], [-1.927, 5.781, 2.044], [-1.927, 9.634, 2.044], [-5.781, 5.781, 2.044], [1.927, 5.781, 2.044], [-1.927, 1.927, 2.044], [-1.927, 7.708, 3.406], [-5.781, 3.854, 3.406], [1.927, 3.854, 3.406], [1.927, 7.708, 3.406], [-1.927, 3.854, 3.406], [0.0, 3.854, 4.769], [0.0, 7.708, 4.769], [-3.854, 3.854, 4.769], [-3.854, 7.708, 4.769], [-3.854, 11.561, 4.769], [0.007, 5.78, 6.142], [0.064, 9.64, 6.159], [-3.904, 5.772, 6.104], [-3.893, 9.648, 6.133], [-0.022, 1.936, 6.136], [-1.982, 5.716, 7.417], [-1.922, 9.62, 7.406], [-5.815, 5.842, 7.494], [1.907, 5.812, 7.583], [-1.871, 1.98, 7.623], [-1.968, 7.634, 8.697], [-5.826, 3.836, 8.756], [-5.78, 7.733, 8.918], [-1.786, 3.964, 8.994], [2.017, 7.814, 9.077], [-0.287, 6.856, 10.098], [-3.782, 7.619, 10.165], [-4.012, 3.277, 10.037], [-3.707, 11.167, 10.323], [0.198, 4.376, 10.38], [0.872, 8.862, 10.94], [-2.276, 4.178, 11.591], [-0.646, 2.21, 11.583], [-3.681, 9.304, 11.931], [1.717, 5.044, 12.066], [-4.821, 2.713, 12.317], [-3.656, 6.496, 12.404], [-0.813, 6.322, 12.48], [-7.311, 4.198, 12.788], [1.304, 3.055, 13.067], [-5.047, 4.821, 13.18], [0.03, 8.388, 13.126], [-1.7, 4.206, 13.84], [1.672, 6.77, 13.666], [-3.173, 8.284, 14.02], [-1.792, 1.83, 13.879], [-3.642, 3.715, 14.94], [0.172, 4.747, 14.977], [-3.67, 10.289, 15.089], [-2.295, 6.268, 14.952], [-1.193, 9.014, 14.957], [-6.143, 5.039, 15.19], [-4.898, 7.52, 15.263], [1.711, 7.58, 15.843], [-1.694, 4.313, 16.988], [0.798, 3.067, 17.049], [-4.189, 5.6, 17.102], [-2.936, 1.811, 16.796], [-0.364, 0.6, 17.068], [-5.508, 3.107, 17.062], [-0.346, 6.971, 16.858], [2.064, 5.621, 17.023], [-2.931, 8.214, 17.063], [-1.082, 2.436, 18.94], [-6.149, 5.059, 18.934], [-3.548, 3.693, 18.912], [1.513, 7.598, 18.951], [-3.648, 10.132, 18.874], [-0.989, 8.856, 18.837], [0.201, 5.028, 18.892], [-4.882, 7.598, 18.902], [-2.273, 6.296, 18.89], [-0.355, 0.464, 20.757], [-5.566, 3.04, 20.68], [-2.984, 1.763, 20.81], [2.148, 5.698, 20.814], [-2.938, 8.266, 20.716], [-0.41, 6.931, 20.809], [0.911, 3.166, 20.772], [-4.192, 5.704, 20.769], [-1.61, 4.385, 20.807]]}}], "notes_on_the_results": {"notes": ["in cell 1 the two interfaces together are rich in the semiconductor's anions, as the search could choose among a face's endings and add atoms; a real contact with fewer to draw on could have another barrier", "in all of its cells the two crystals have mixed, so the interface isn't abrupt: the barrier there is that of the mixed layer found, and not of the contact's own crystal and face, and the interface energy includes the heat of that reaction, as far as this thin cell and short search let it go", "the search could add or remove atoms at the chemical potentials given, as if from a reservoir, and the interface energy includes what that gained; had the two crystals been their only source, with pure elements left over, the same cells would give −0.57 J/m², or less if those elements reacted in turn"]}, "run_times": ["structure search with the learned potential PET-MAD, 6 runs (92 to 189 atoms): 353 to 760 s each on 16 vCPUs (AMD EPYC, Intel Xeon).", "r²SCAN relaxation in our DFT code, 4 runs (92 to 189 atoms): 200 to 412 s each on 16 vCPUs (AMD EPYC).", "r²SCAN single point in our DFT code (189 atoms): 1,462 s on 16 vCPUs (AMD EPYC).", "r²SCAN single point in our DFT code, 3 runs (92 to 151 atoms): 176 to 299 s each on 16 vCPUs (AMD EPYC)."]}